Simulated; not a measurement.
{"formula": "Cs3Sr2UO6", "space_group": "C2/m", "property": "relaxed structure and formation energy", "method": {"name": "r²SCAN+U (U = 1 eV on uranium)", "program": "dft", "known_error": "On oxides and halides of Ce and uranium in our tests, it missed measured formation enthalpies by 0.04 eV per atom on average."}, "notes": ["A learned potential took the relaxation's first steps, and DFT finished it. No distortion of lower symmetry was looked for, except any that an order of spins or orbitals brings, so the crystal may be unstable against one.", "The values with spin–orbit coupling rest on a further run, with no atom moved and the spins started along c. All the others leave it out.", "The hull is built from a list of measured and predicted phases of these elements, in the same method. Most of those were relaxed by a learned potential and then loosely by DFT, which in a few left the potential's cell as it was.", "The energies of the metals with a U, and of O₂, F₂ and Cl₂, each have a shift that is fitted to measured formation enthalpies.", "A label such as Cs1 counts that element's sites, in the structure's order.", "The formation energy is relative to bcc Cs, fcc Sr (ferromagnetic in r²SCAN, unlike the real metal; the moments lower that metal by about 8 meV per Sr atom), uranium's fitted energy and O₂'s fitted energy.", "Our list of phases has no other structure of this formula, so none was compared.", "The moments on uranium are the spins alone, without the orbital moment, which opposes the spin and is usually as large or larger. The real moments on uranium, and their order, may be quite different, or they may vanish.", "Uranium has no stable isotope, so this crystal is radioactive.", "The formation energy isn't corrected for spin–orbit coupling.", "In our tests on UO₂, CeO₂ and CeF₃, the gap in r²SCAN+U was about 1 to 3 eV too narrow (against the measured gaps in Chen and Kaltsoyannis, J. Phys. Chem. C 126, 11426, 2022; Lukens et al., Chemical Science, 2023; and Itoh et al., Journal of Luminescence, 2009).", "With spin–orbit coupling a gap in r²SCAN+U is usually too narrow, so it needn't be nearer the real one than the gap without.", "r²SCAN+U can choose the wrong magnetic order, or give one to a crystal that really has none."], "caution": "Some of these results are doubtful; see the notes after them.", "values": {"formation_energy_eV_per_atom": -2.716, "energy_above_hull_meV_per_atom": 0, "band_gap_eV": 1.95, "gap_is_direct": true, "least_direct_gap_eV": 1.95, "density_g_per_cm3": 6.21, "volume_Å3_per_atom": 20.25, "magnetic_order": "ferromagnetic", "kind_of_order_is_decided_in_this_method": false, "net_moment_μB_per_formula_unit": 1.0, "band_gap_with_spin_orbit_eV": 1.82, "dimensions_of_bonding": 3, "is_polar": false, "nearest_neighbours_Å": {"U–O": 2.19, "Sr–O": 2.57, "Cs–O": 3.01}, "neighbours": {"Cs1": "6 O (4 at 3.02 and 2 at 3.28 Å)", "Cs2": "6 O (2 at 3.01, 2 at 3.02 and 2 at 3.29 Å)", "Sr": "6 O (4 at 2.57 and 2 at 2.58 Å) [SrO₆ octahedron, angles 71 to 101°]", "U": "6 O (4 at 2.19 and 2 at 2.20 Å) [UO₆ octahedron, angles 86 to 94°]", "O1": "1 U at 2.20 Å, 2 Sr at 2.58 Å and 3 Cs (2 at 3.01 and 1 at 3.28 Å)", "O2": "1 U at 2.19 Å, 2 Sr at 2.57 Å and 3 Cs (2 at 3.02 and 1 at 3.29 Å)"}, "shortest_distances_of_other_pairs_Å": {"Cs–Cs": 3.67, "Sr–Sr": 3.69, "Sr–U": 3.7}, "lowest_mixture_of_other_formulas": [{"formula": "Cs4UO5", "space_group": "I4/m", "share_of_atoms": 0.417, "formation_energy_eV_per_atom": -2.404, "structure_is_from": "our own calculations"}, {"formula": "SrO", "space_group": "Fm-3m", "share_of_atoms": 0.292, "formation_energy_eV_per_atom": -3.05, "structure_is_from": "the Materials Project"}, {"formula": "Cs2SrU2O7", "space_group": "I4/mmm", "share_of_atoms": 0.25, "formation_energy_eV_per_atom": -3.135, "structure_is_by_analogy": true}, {"formula": "Cs", "share_of_atoms": 0.042}], "energy_above_that_mixture_meV_per_atom": -41}, "structure": {"cell": {"a": 6.405, "b": 11.085, "c": 7.161, "beta": 107.14}, "sites": [["Cs", "2a", 0, 0, 0], ["Cs", "4g", 0, 0.3311, 0], ["Sr", "4h", 0, 0.1665, 0.5], ["U", "2d", 0, 0.5, 0.5], ["O", "4i", 0.2691, 0, 0.6748], ["O", "8j", 0.2014, 0.3558, 0.6706]], "relaxed_in": "r²SCAN+U (U = 1 eV on uranium)", "before_relaxation": {"source": "a calculated one from the Alexandria database", "space_group": "C2/m", "cell": {"a": 6.457, "b": 11.175, "c": 7.212, "beta": 107.13}, "sites": [["Cs", "2a", 0, 0, 0], ["Cs", "4g", 0, 0.3317, 0], ["Sr", "4h", 0, 0.1666, 0.5], ["U", "2d", 0, 0.5, 0.5], ["O", "4i", 0.2703, 0, 0.6744], ["O", "8j", 0.2003, 0.3566, 0.6699]]}}, "notes_on_the_results": {"notes": ["The lowest orders that were compared lie within 1 meV per magnetic atom of each other, so in this method the crystal would order only below about 10 K, if at all, unless other pairs of spins couple more strongly.", "Through its 6 O, Sr shares edges with 3 Sr and 3 U. Through its 6 O, U shares edges with 6 Sr. That count leaves out Cs.", "The magnetic order is undecided, since the lowest states are too close to rank with confidence.", "Occupations of the f shells' natural orbitals, out of 1 for each spin, with U = 1 eV on uranium: U, majority 0.99, 0.24, 0.22 × 2, 0.09, 0.08 × 2 and minority 0.18, 0.16 × 2, 0.08 × 3, 0.00. These 5f orbitals are found without spin–orbit coupling, which would mix them, so the real states are combinations of them.", "The electrons with a U may settle in several states, and this is the lowest that a search found in this cell.", "The band gap is direct, at the zone-boundary point k = (0.5, 0.5, −0.5). Both edges of the gap belong to the majority spin. The valence bands are as high at Γ, to within 0.01 eV. Here k is in the reciprocal axes of the conventional cell."]}, "run_times": {"relaxation_and_ground_state": ["The learned potential PET-OMat, first guess at the structure, which DFT may not use (12 atoms): 6 s on 4 vCPUs (AMD EPYC).", "r²SCAN+U single point, 11 runs: from 12 s (12 atoms, 36 k-points, light settings) to 75 s (24 atoms, 20 k-points, spin-polarised, light settings) on 4 vCPUs (Intel Xeon), summing to 7.4 min.", "r²SCAN+U single point, 5 runs (spin-polarised): from 12 s (24 atoms, 24 k-points, light settings) to 63 s (24 atoms, 96 k-points) on 16 vCPUs, summing to 2.6 min.", "r²SCAN+U search for the lowest filling of the orbitals, 2 runs (12 atoms, 18 k-points, spin-polarised, light settings): 17 s to 1.9 min each on 4 vCPUs (Intel Xeon).", "r²SCAN+U relaxation (12 atoms, 36 k-points, spin-polarised, 6 steps): 41 s on 16 vCPUs (Intel Xeon).", "r²SCAN+U single point with band energies, 2 runs (12 atoms, 192 k-points, spin-polarised): 24 s (bands at 49 k-points) and 29 s (bands at 108 k-points) on 16 vCPUs (AMD EPYC).", "r²SCAN+U single point with band energies (12 atoms, 3×3×3 k-mesh, bands at 11 k-points, spin-polarised): 39 s on 4 vCPUs (Intel Xeon).", "r²SCAN+U+SOC single point with band energies, 2 runs (12 atoms, 3×3×3 k-mesh): 72 s (bands at 11 k-points) and 6.8 min (with a search for the band edges over many further k-points) on 16 vCPUs (Intel Xeon).", "Together these used 3.9 vCPU-hours."]}}